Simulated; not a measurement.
{"formula": "Ba2Mn2S5", "space_group": "C2/m", "property": "effective masses", "method": {"name": "r²SCAN without spin–orbit coupling or phonons, as the bare bands' conductivity masses, averaged over each edge's carriers at 300 K", "program": "The DFT code and BoltzTraP2 26.3.1", "known_error": "We have no test on magnets, whose masses depend strongly on the functional."}, "notes": ["A carrier's mass is the harmonic mean over directions.", "The distance to the next band is the least at one k-point, among the states within 0.1 eV of the edge.", "The moments are held in their order, which a real crystal may have lost at 300 K. Another order, even of nearly the same energy, can halve or double a heavy mass.", "Values are capped at 50 mₑ. A heavier mass is only rough, and the interpolation's noise can make it far too light.", "The remaining notes are on the crystal's structure and ground state.", "r²SCAN can choose the wrong magnetic order, or give one to a crystal that really has none."], "caution": "Some of these results are doubtful; see the notes after them.", "structure": {"cell": {"a": 13.13, "b": 4.15, "c": 8.069, "beta": 93.79}, "sites": [["Ba", "4i", 0.42, 0, 0.6992], ["Mn", "4i", 0.1629, 0, 0.884], ["S", "2a", 0, 0, 0], ["S", "4i", 0.102, 0, 0.6133], ["S", "4i", 0.2495, 0, 0.1524]], "relaxed_in": "r²SCAN", "starting_structure": "a calculated one from the Alexandria database"}, "values": {"electron_mass_mₑ": 2.1, "electron_masses_by_direction_mₑ": {"along b": 0.82, "at 19° from [101]": 5.5, "at 8° from [10−1]": "over 50"}, "electron_density_of_states_mass_mₑ": 4.0, "effective_density_of_conduction_states_at_300_K_per_cm3": 2e+20, "distance_to_the_next_conduction_band_of_its_spin_eV": 0.16, "hole_mass_mₑ": 0.63, "hole_masses_by_direction_mₑ": {"at 19° from [101]": 0.27, "along b": 1.2, "at 8° from [10−1]": 4.5}, "hole_density_of_states_mass_mₑ": 2.0, "effective_density_of_valence_states_at_300_K_per_cm3": 6.9e+19, "distance_to_the_next_valence_band_of_its_spin_eV": 0.05}, "ground_state": {"method": "r²SCAN", "program": "dft", "energy_above_hull_meV_per_atom": 85, "magnetic_order": "antiferromagnetic"}, "notes_on_the_results": {"notes": ["Electrons: 0.82 mₑ along b, 5.55 at 19° from [101] and 140 at 8° from [10−1], with a harmonic mean of 2.13. Their density-of-states mass, with all bands and valleys, is 3.99 mₑ. At the edge's own wavevector, the next band of its spin lies 0.21 eV higher. Among the states within 0.1 eV of the edge, that vertical distance falls to about 0.16 eV.", "The real crystal may be a metal, without these band edges.", "The magnetic cell is twice as large as the crystal's primitive cell. That folds the bands, so the next band can be the same one, brought from another wavevector.", "The remaining notes are on the crystal's structure and ground state.", "Without a U, the gap in r²SCAN of a compound with moments on an open d shell can be several times too narrow."]}, "run_times": {"this_property": ["r²SCAN single point with band energies, 7 runs (18 atoms, 96 k-points, spin-polarised): from 16 s (bands at 1 k-point) to 1.9 min (bands at 320 k-points) on 16 vCPUs (AMD EPYC), summing to 7.2 min.", "BoltzTraP2, band interpolation and Boltzmann transport (18 atoms, 12 bands, 711 irreducible k-points): 20 s on 4 vCPUs (Intel Xeon).", "Together these used 2.0 vCPU-hours."]}}